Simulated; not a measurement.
{"material": "amorphous Sc₀.₉Ti₀.₁O₁.₅₅ on GaN", "family": "amorphous insulators on GaN and silicon carbide", "design": {"channel": "GaN", "host": "Sc", "guest": "Ti", "share": 0.1, "nitrogen": 0}, "what": "one cell of amorphous Sc₀.₉Ti₀.₁O₁.₅₅", "formula": "Sc38Ti4O65", "method": "Quenched from the melt with the learned potential PET-MAD, which also gave the vibrations, and relaxed with its cell in r²SCAN (our DFT code). The gap with vibrations is from one snapshot, so its difference from the gap at rest is noisy. A gap is at Γ. It passes over one filled level for every 20 anions, and up to as many empty ones that are spread over fewer than ten atoms. Our DFT code is version 0.2.0, and VASP is version 6.6.1, in our patched build r10. PET-MAD gives forces in two ways, as the gradient of its energy and by a quicker direct prediction, which needn't agree with it. This cell was quenched with the gradient, and the glasses in the method's own check against measurements with the direct forces. The optical permittivity is from r²SCAN in VASP.", "check_against_measurements": {"summary": "Barriers for holes were compared with 18 photoemission values from three groups, mostly of simple oxides on GaN. A change of insulator within one group's values was 0.63 eV off, against 1.03 eV for predicting no change, but among the metal oxides alone it was hardly better than predicting no change. Barriers for electrons failed the same check (1.6 eV off, no better than no change), and oxynitrides, the interface's own dipole and the other properties are unchecked.", "properties": {"barrier for holes": {"bar": "missed, with an error in a change of 0.63 eV, where 0.5 was allowed and predicting no change gives 1.03", "least_change_taken_as_resolved": "0.65 eV"}}, "failed": {"barrier for electrons": "an error in a change of 1.63 eV, against a bar of 0.50 and 1.60 for predicting no change"}}, "known_limit": "Against 12 measured cases on GaN and SiC, ten of this method's conduction edges were within about 0.8 eV, as often high as low. MgO's was about 3 eV too low, and that of an oxide of Al and Ti 1.5 eV too high. So a change in the barrier for electrons between insulators was no better than predicting none.", "caveats": ["By our own rule, a cell is partly crystallised if its cations' strongest Bragg peak is over half a perfect crystal's. Glassy ones have 0.15 to 0.4 of it, and some lie between.", "The hybrid's gaps of these glasses can miss those of real films by about 2 eV either way. Silica's is 9.9 eV against a measured 8.9 (Afanas'ev and Stesmans, 2000), and MgO's barriers on GaN are 2.3 eV for holes and 0.1 for electrons, against a measured 1.2 and 2.8 (Supardan and colleagues, 2019)."], "quench_ps": 13.8, "partly_crystallised": false, "density_g_cm3": 3.657, "optical_permittivity_zz": 4.3, "gap_ev": {"r2scan": 4.068, "hse06": 5.324, "dielectric_dependent_pbe0": 5.922, "dielectric_dependent_pbe0_with_vibrations": 5.838}, "cations": {"Sc": {"anions_around": 5.921, "median_bond_angstrom": 2.113}, "Ti": {"anions_around": 5.5, "median_bond_angstrom": 1.946}}, "largest_force_left_ev_angstrom": 0.044, "structure_from_learned_potential": {"lattice_angstrom": [[11.007, 0.0, 0.0], [0.0, 11.007, 0.0], [0.0, 0.0, 11.007]], "sites_fractional": [["Sc", 0.102, 0.8244, 0.623], ["Sc", 0.5813, 0.3119, 0.3063], ["Sc", 0.7801, 0.2876, 0.6843], ["O", 0.6992, 0.1076, 0.2624], ["Sc", 0.0419, 0.9079, 0.0461], ["O", 0.6092, 0.5957, 0.7028], ["Sc", 0.5308, 0.5199, 0.5463], ["Sc", 0.7321, 0.5412, 0.8252], ["O", 0.6841, 0.6193, 0.4747], ["O", 0.2831, 0.0092, 0.3723], ["O", 0.4951, 0.9821, 0.8172], ["Sc", 0.2934, 0.3423, 0.7486], ["Ti", 0.5284, 0.2184, 0.5764], ["O", 0.6124, 0.2161, 0.7376], ["O", 0.6693, 0.1429, 0.9663], ["O", 0.1162, 0.6509, 0.6967], ["O", 0.2898, 0.895, 0.5965], ["O", 0.8903, 0.1433, 0.758], ["Sc", 0.622, 0.0126, 0.4373], ["Sc", 0.3564, 0.0698, 0.8925], ["Sc", 0.4903, 0.831, 0.9281], ["Sc", 0.9061, 0.4043, 0.0051], ["O", 0.7389, 0.0908, 0.5653], ["O", 0.9684, 0.798, 0.2517], ["Sc", 0.5907, 0.0936, 0.1148], ["O", 0.2049, 0.4727, 0.3965], ["O", 0.424, 0.7522, 0.773], ["Sc", 0.0149, 0.7079, 0.8617], ["Sc", 0.0795, 0.3496, 0.4818], ["O", 0.9821, 0.5186, 0.4987], ["O", 0.0284, 0.0605, 0.9572], ["Sc", 0.8532, 0.1133, 0.9541], ["O", 0.9416, 0.0609, 0.3492], ["O", 0.9119, 0.7614, 0.0124], ["O", 0.0088, 0.5135, 0.1278], ["O", 0.7557, 0.3588, 0.3159], ["Sc", 0.1424, 0.1302, 0.3126], ["O", 0.4986, 0.0466, 0.5915], ["Sc", 0.37, 0.5526, 0.3128], ["Sc", 0.3206, 0.8252, 0.4214], ["O", 0.1433, 0.6992, 0.9953], ["O", 0.2742, 0.5317, 0.1515], ["O", 0.4448, 0.6653, 0.9967], ["O", 0.3722, 0.2494, 0.6043], ["Sc", 0.8051, 0.4608, 0.4606], ["Sc", 0.4716, 0.8681, 0.6464], ["O", 0.8809, 0.2443, 0.0841], ["O", 0.5749, 0.4817, 0.9206], ["O", 0.5299, 0.174, 0.4109], ["O", 0.8597, 0.5908, 0.3098], ["Sc", 0.8555, 0.2212, 0.2596], ["Ti", 0.7497, 0.8434, 0.0062], ["O", 0.2618, 0.2521, 0.2433], ["O", 0.0538, 0.9997, 0.6039], ["O", 0.7773, 0.9482, 0.8785], ["O", 0.527, 0.6208, 0.234], ["O", 0.1442, 0.4054, 0.6495], ["O", 0.0082, 0.4982, 0.877], ["O", 0.4022, 0.2506, 0.895], ["Ti", 0.8809, 0.6362, 0.1545], ["Sc", 0.5911, 0.2979, 0.9153], ["O", 0.3843, 0.4879, 0.6583], ["O", 0.0684, 0.8708, 0.8101], ["Sc", 0.1638, 0.506, 0.9813], ["Sc", 0.4469, 0.579, 0.8176], ["Sc", 0.7599, 0.7229, 0.6223], ["O", 0.7441, 0.8816, 0.3671], ["O", 0.6362, 0.3569, 0.5478], ["O", 0.9045, 0.2838, 0.5315], ["O", 0.6589, 0.8662, 0.6539], ["O", 0.1374, 0.9985, 0.1717], ["O", 0.7297, 0.7343, 0.1636], ["Sc", 0.6308, 0.7315, 0.335], ["Sc", 0.6061, 0.6054, 0.0703], ["Sc", 0.6714, 0.0291, 0.7426], ["Sc", 0.1442, 0.4007, 0.2192], ["O", 0.3989, 0.0991, 0.0835], ["O", 0.6629, 0.7245, 0.9271], ["O", 0.1438, 0.1807, 0.4893], ["O", 0.026, 0.2907, 0.3051], ["O", 0.8148, 0.4655, 0.661], ["O", 0.3888, 0.6451, 0.4748], ["O", 0.9242, 0.7765, 0.5445], ["O", 0.2985, 0.4802, 0.8709], ["O", 0.6001, 0.9151, 0.0657], ["Sc", 0.9914, 0.6849, 0.4098], ["Sc", 0.3108, 0.9677, 0.1815], ["Sc", 0.3475, 0.2786, 0.0853], ["Sc", 0.2771, 0.0809, 0.5649], ["O", 0.1608, 0.7296, 0.4669], ["O", 0.4762, 0.4319, 0.3845], ["O", 0.1692, 0.337, 0.0428], ["O", 0.7854, 0.5346, 0.0484], ["O", 0.512, 0.8553, 0.4295], ["O", 0.5352, 0.2944, 0.1246], ["Sc", 0.0607, 0.0517, 0.7808], ["Sc", 0.9212, 0.1018, 0.5367], ["O", 0.3267, 0.8913, 0.004], ["O", 0.2331, 0.1175, 0.7616], ["Sc", 0.2357, 0.5687, 0.5619], ["Ti", 0.8675, 0.9293, 0.2704], ["Sc", 0.2969, 0.7114, 0.0832], ["Sc", 0.9907, 0.5134, 0.6896], ["O", 0.8599, 0.9719, 0.1077], ["O", 0.8621, 0.6652, 0.7647], ["O", 0.3163, 0.791, 0.2422], ["O", 0.7767, 0.356, 0.8677]]}, "structure_after_r2scan": {"lattice_angstrom": [[10.648, 0.053, -0.045], [0.053, 11.194, -0.07], [-0.045, -0.07, 11.201]], "sites_fractional": [["Sc", 0.0974, 0.8215, 0.6215], ["Sc", 0.5833, 0.2913, 0.2986], ["Sc", 0.7849, 0.2855, 0.6951], ["O", 0.6889, 0.1384, 0.2364], ["Sc", 0.0909, 0.9013, 0.0249], ["O", 0.6072, 0.6036, 0.7041], ["Sc", 0.5317, 0.5193, 0.5491], ["Sc", 0.7344, 0.5438, 0.8268], ["O", 0.6889, 0.6115, 0.4829], ["O", 0.289, 0.0121, 0.3729], ["O", 0.4891, 0.9814, 0.8222], ["Sc", 0.2957, 0.3468, 0.7415], ["Ti", 0.5335, 0.2189, 0.5766], ["O", 0.6103, 0.2185, 0.7404], ["O", 0.672, 0.1419, 0.9512], ["O", 0.1188, 0.6521, 0.6941], ["O", 0.2814, 0.8973, 0.5934], ["O", 0.8856, 0.1455, 0.7798], ["Sc", 0.6216, 0.9925, 0.4693], ["Sc", 0.3485, 0.0808, 0.8829], ["Sc", 0.4743, 0.8336, 0.9322], ["Sc", 0.9098, 0.4066, 0.0025], ["O", 0.7435, 0.0939, 0.5776], ["O", 0.9728, 0.7929, 0.2535], ["Sc", 0.5883, 0.0948, 0.0963], ["O", 0.2055, 0.4677, 0.3947], ["O", 0.4129, 0.7569, 0.7774], ["Sc", 0.0181, 0.7071, 0.86], ["Sc", 0.0804, 0.3458, 0.4819], ["O", 0.9781, 0.5162, 0.4965], ["O", 0.0486, 0.0558, 0.9555], ["Sc", 0.8642, 0.1075, 0.9661], ["O", 0.9381, 0.0651, 0.3415], ["O", 0.9197, 0.768, 0.0128], ["O", 0.0076, 0.5182, 0.1345], ["O", 0.7558, 0.3563, 0.3223], ["Sc", 0.1439, 0.1293, 0.3106], ["O", 0.4852, 0.0499, 0.5998], ["Sc", 0.3817, 0.5391, 0.3154], ["Sc", 0.3244, 0.8217, 0.4247], ["O", 0.1473, 0.6938, 0.9976], ["O", 0.2768, 0.5287, 0.1562], ["O", 0.4375, 0.6688, 0.998], ["O", 0.3706, 0.2545, 0.596], ["Sc", 0.799, 0.4472, 0.4737], ["Sc", 0.4656, 0.8729, 0.6565], ["O", 0.887, 0.2492, 0.0797], ["O", 0.5714, 0.4874, 0.9169], ["O", 0.5485, 0.1622, 0.4207], ["O", 0.8386, 0.6099, 0.3011], ["Sc", 0.8552, 0.2232, 0.2503], ["Ti", 0.7493, 0.8455, 0.0023], ["O", 0.2645, 0.2509, 0.2396], ["O", 0.0317, 0.9908, 0.6071], ["O", 0.7868, 0.9458, 0.88], ["O", 0.5361, 0.6159, 0.2339], ["O", 0.1442, 0.4064, 0.6453], ["O", 0.01, 0.5029, 0.8766], ["O", 0.3963, 0.2521, 0.8896], ["Ti", 0.8873, 0.6463, 0.1453], ["Sc", 0.5912, 0.3036, 0.9161], ["O", 0.3827, 0.4916, 0.6589], ["O", 0.0768, 0.8678, 0.8121], ["Sc", 0.1688, 0.5072, 0.9837], ["Sc", 0.4415, 0.5852, 0.8161], ["Sc", 0.7514, 0.7245, 0.6278], ["O", 0.7388, 0.8882, 0.3533], ["O", 0.6399, 0.3572, 0.5599], ["O", 0.9057, 0.2856, 0.5405], ["O", 0.6612, 0.8804, 0.6521], ["O", 0.1367, 0.9964, 0.1757], ["O", 0.7281, 0.7392, 0.1511], ["Sc", 0.6648, 0.7101, 0.3268], ["Sc", 0.6052, 0.6093, 0.0651], ["Sc", 0.6775, 0.0372, 0.7577], ["Sc", 0.1421, 0.4011, 0.2218], ["O", 0.3904, 0.0966, 0.0719], ["O", 0.6558, 0.7304, 0.9238], ["O", 0.1321, 0.1715, 0.4887], ["O", 0.0269, 0.2911, 0.308], ["O", 0.817, 0.4625, 0.6721], ["O", 0.3893, 0.6344, 0.4703], ["O", 0.9162, 0.7688, 0.5432], ["O", 0.2988, 0.4766, 0.8686], ["O", 0.5917, 0.9179, 0.0571], ["Sc", 0.9831, 0.6799, 0.4094], ["Sc", 0.3167, 0.9688, 0.1869], ["Sc", 0.3411, 0.2741, 0.0795], ["Sc", 0.2817, 0.0809, 0.5622], ["O", 0.1584, 0.726, 0.4674], ["O", 0.4882, 0.421, 0.3862], ["O", 0.1595, 0.3421, 0.0443], ["O", 0.7898, 0.5445, 0.037], ["O", 0.5094, 0.8459, 0.4614], ["O", 0.5305, 0.2942, 0.1114], ["Sc", 0.053, 0.0471, 0.7773], ["Sc", 0.9258, 0.1053, 0.5231], ["O", 0.2974, 0.8857, 0.0154], ["O", 0.2269, 0.1179, 0.7492], ["Sc", 0.2333, 0.568, 0.5545], ["Ti", 0.8745, 0.9277, 0.2623], ["Sc", 0.2974, 0.7047, 0.1016], ["Sc", 0.9934, 0.5158, 0.6893], ["O", 0.8476, 0.9774, 0.1105], ["O", 0.8619, 0.6681, 0.7645], ["O", 0.3287, 0.7988, 0.2474], ["O", 0.7756, 0.3617, 0.8726]]}, "run_times": ["r²SCAN and HSE06 on the channel's crystal in our DFT code (4 atoms): 11 s on 16 vCPUs (Intel Xeon).", "melt and quench of the insulator on the channel with PET-MAD, 10 runs (289 atoms): 601 to 1,512 s each on 16 vCPUs (AMD EPYC, Intel Xeon).", "r²SCAN relaxation of the stack in our DFT code, 10 runs (379 atoms): 376 to 1,057 s each on 16 vCPUs (AMD EPYC, Intel Xeon).", "melt, quench and vibrations of the glass with PET-MAD, on its energy's gradient, 6 runs (107 atoms): 2,995 to 6,033 s each on 4 vCPUs (AMD EPYC).", "r²SCAN relaxation of the glass in our DFT code, 6 runs (107 atoms): 121 to 262 s each on 16 vCPUs (AMD EPYC, Intel Xeon).", "levels of the glass in our DFT code, once with HSE06 and twice with dielectric-dependent PBE0, 6 runs (107 atoms): 258 to 455 s each on 16 vCPUs (AMD EPYC, Intel Xeon)."]}